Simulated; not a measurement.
{"formula": "Li2O", "space_group": "Fm-3m", "property": "the elastic constants, and the bulk, shear and Young's moduli", "method": {"name": "small strains, starting from the crystal as relaxed in vdW-DF2", "program": "VASP 6.6.1", "run_in": "vdW-DF2", "as_run": ["VASP strained the relaxed crystal, in vdW-DF2."], "in_general": "The cell is strained slightly along each independent direction, its atoms are relaxed, and the elastic constants are read from the stresses, in the ground state's own method and magnetic order. The moduli are Hill's means for a dense polycrystal at 0 K. They say how a perfect crystal gives at first, and nothing of when it yields or breaks. Our DFT code, VASP or ABINIT gives the forces and stresses, and our own scripts fit the constants to them. Outside our DFT code they also relax the atoms, and they correct VASP's stress for its cutoff."}, "notes": ["VASP strained the relaxed crystal, in vdW-DF2."], "values": {"bulk_modulus_in_GPa": 80, "shear_modulus_in_GPa": 69, "Young's_modulus_in_GPa": 161}, "structure": {"cell": {"a": 4.645}, "sites": [["Li", "8c", 0.25, 0.25, 0.25], ["O", "4a", 0, 0, 0]], "relaxed_in": "vdW-DF2", "starting_structure": "a measured one from the Crystallography Open Database"}, "notes_on_the_results": {"notes": ["Elastic constants in GPa (atoms relaxed under strains of about 1%): C₁₁ = 204, C₁₂ = 17.6, C₄₄ = 56.8.", "A polycrystal, by Hill's mean: bulk modulus 79.6 GPa, shear modulus 69.3 GPa, Young's modulus 161 GPa, Poisson's ratio 0.16."]}, "run_times": {"this_calculation": ["The learned potential PET-OMat, finite-difference Hessian to precondition DFT's relaxation, 2 runs (3 atoms): 10 s each on 4 vCPUs (AMD EPYC).", "VASP, vdW-DF2 relaxation in a fixed cell for the elastic constants, 2 runs (3 atoms, 9×9×9 k-mesh): 17 s (1 step) and 18 s (2 steps) on 16 vCPUs (AMD EPYC).", "Together these used 11 vCPU-minutes."]}}